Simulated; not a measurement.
{"formula": "PbSbO(PO4)", "space_group": "P-1", "property": "refractive index and optical absorption", "method": {"name": "r²SCAN by independent particles, moved to HSE06's gap, without excitons, local fields, phonons or spin–orbit coupling", "program": "dft", "known_error": "In our tests on 54 crystals with direct gaps over 1.2 eV, it missed the refractive index measured below the gap by 3% on average, while Abbe numbers were about a quarter too high, and absorption near the edge was often only half the measured."}, "notes": ["If p, d or f levels of Pb and Sb form a band edge, spin–orbit coupling mixes them, which can brighten a weak or forbidden transition, though not one that parity forbids, and can shrink the spread between polarisations.", "The onsets share the error of HSE06's gap. In our tests on 56 compounds of Tl, Pb or Bi, HSE06 without spin–orbit coupling missed the measured gap by 0.5 eV on average, and was usually too wide.", "Coordinates of k are in the reciprocal axes of the conventional cell.", "The remaining notes are on the crystal's structure and ground state.", "The gap in r²SCAN is typically 20 to 30% too narrow, by our tests.", "With spin–orbit coupling a gap in r²SCAN is usually too narrow, so it needn't be nearer the real one than the gap without."], "caution": "Some of these results are doubtful; see the notes after them.", "values": {"refractive_index_at_long_wavelengths": 2.0, "electronic_permittivity": 3.99, "refractive_index_at_589_nm": 2.05, "refractive_index_at_589_nm_by_polarisation": {"at 31° from c": 2.01, "at 21° from b": 2.04, "at 34° from a": 2.09}, "birefringence_at_long_wavelengths": 0.072, "birefringence_at_589_nm": 0.081, "abbe_number": 28, "onset_of_direct_absorption_at_1_per_μm_eV": 4.54, "onset_above_band_gap_eV": 0.57, "onset_of_direct_absorption_at_10_per_μm_eV": 4.8, "direct_absorption_at_589_nm_per_μm": 0, "efficiency_of_an_ideal_solar_cell_0.5_μm_thick_by_direct_absorption_percent": 0.0}, "structure": {"cell": {"a": 6.009, "b": 6.804, "c": 6.875, "alpha": 105.19, "beta": 105.23, "gamma": 108.03}, "sites": [["Pb", "2i", 0.1597, 0.3331, 0.1394], ["Sb", "2i", 0.3866, 0.9518, 0.7367], ["P", "2i", 0.184, 0.3612, 0.6688], ["O", "2i", 0.0018, 0.6247, 0.2161], ["O", "2i", 0.0385, 0.1951, 0.4297], ["O", "2i", 0.2707, 0.9438, 0.9821], ["O", "2i", 0.3356, 0.5879, 0.666], ["O", "2i", 0.3721, 0.2831, 0.7947]], "relaxed_in": "r²SCAN", "starting_structure": "a guess, made by putting other elements into another crystal's structure, and relaxing or resizing it with learned potentials"}, "ground_state": {"method": "r²SCAN", "program": "dft", "energy_above_hull_meV_per_atom": 1, "magnetic_order": "none"}, "notes_on_the_results": {"notes": ["Every transition is moved up by 0.69 eV, which makes the least direct gap 4.52 eV, as in HSE06. The band gap in HSE06 is 3.97 eV, and without phonons nothing is absorbed between the two.", "The transition across r²SCAN's least direct gap, at a point near k = (0.09, −0.5, 0.15), is weak: its Kane energy 2|p|²/m is 0.56 eV, as a mean over polarisations. The first transition at that point whose mean Kane energy is 1 eV or more lies 1.48 eV higher.", "Some polarisation reaches 1 per μm at 4.52 eV, and at 4.70 eV all of them do, a spread of 0.18 eV. The first polarisation lies at 52° from c and the last at 32° from a, 76° apart.", "Up to 12 eV, the mean ε₂, smoothed by 0.1 eV, has peaks of 1.2 at 5.0 eV and 6.0 at 7.9 eV.", "Spin–orbit coupling, which is left out, narrows the least direct gap by 0.29 eV, and may move the onsets by as much."]}, "run_times": {"this_property": ["HSE06 single point with band energies (16 atoms, 3×3×3 k-mesh, bands at 8 k-points): 17 s on 16 vCPUs (AMD EPYC).", "r²SCAN single point with independent-particle optics (16 atoms, 80 k-points, 115 bands, k·p interpolation between the k-points): 61 s on 4 vCPUs (AMD EPYC).", "r²SCAN single point with independent-particle optics (16 atoms, 80 k-points, 1 k-point for the optics, 29 empty bands): 10 s on 16 vCPUs (AMD EPYC).", "Together these used 11 vCPU-minutes."]}}